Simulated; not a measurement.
{"formula": "C8H14N4O6P2", "space_group": "P-1", "property": "relaxed structure and formation energy", "method": {"name": "r²SCAN+rVV10", "program": "dft", "known_error": "On molecular and organic crystals with hydrogen in our tests, none with a Hubbard U, it put 14 formation energies 0.1 eV per atom below their measured enthalpies, and made volumes 5% too small, on average. Its competing phases and elements may have used any of our builds. Put on one zero, their energies agreed within 0.13 meV per atom in nine of ten, but about one magnetic run in fifty ended in another state."}, "notes": ["The hull is built from a list of measured and predicted phases of these elements, in the same method. Most of those were relaxed by a learned potential and then loosely by DFT, which in a few left the potential's cell as it was.", "The formation energy leaves out zero-point energy, which matters with so much hydrogen, and in our tests those of compounds rich in N–H bonds lay 0.06 to 0.19 eV per atom below their measured enthalpies.", "The cohesive energy is relative to free atoms, and not to free molecules.", "An organic compound can lie far above the hull and still keep, since its bonds change only over high barriers.", "The groups are judged by their atoms' distances, and leave out bonds to metals.", "A label such as C1 counts that element's sites, in the structure's order.", "The formation energy is relative to graphite, H₂ molecules, black P (measured enthalpies usually start from red P or else from white P, which lies higher), O₂ molecules and N₂ molecules.", "Our list of phases has no other structure of this formula, so none was compared.", "In a crystal of molecules, the gap in r²SCAN+rVV10 was typically 35 to 45% narrower than by G₀W₀ in our tests."], "structure": {"cell": {"a": 5.362, "b": 9.196, "c": 12.775, "alpha": 94.97, "beta": 97.03, "gamma": 98.75}, "sites": [["C", "2i", 0.0273, 0.2872, 0.2966], ["C", "2i", 0.0232, 0.7512, 0.5189], ["C", "2i", 0.0829, 0.6848, 0.6117], ["C", "2i", 0.1573, 0.1542, 0.4881], ["C", "2i", 0.2017, 0.1912, 0.3035], ["C", "2i", 0.2437, 0.0892, 0.8177], ["C", "2i", 0.2652, 0.1262, 0.3973], ["C", "2i", 0.3602, 0.2423, 0.8742], ["H", "2i", 0.0197, 0.6615, 0.7748], ["H", "2i", 0.0184, 0.3185, 0.8299], ["H", "2i", 0.0375, 0.2643, 0.9491], ["H", "2i", 0.1265, 0.0252, 0.8673], ["H", "2i", 0.1225, 0.1002, 0.7446], ["H", "2i", 0.1914, 0.7171, 0.3691], ["H", "2i", 0.2103, 0.1081, 0.5611], ["H", "2i", 0.207, 0.4308, 0.9291], ["H", "2i", 0.2927, 0.1657, 0.2345], ["H", "2i", 0.3016, 0.0255, 0.0432], ["H", "2i", 0.3174, 0.5119, 0.6336], ["H", "2i", 0.4048, 0.0522, 0.3974], ["H", "2i", 0.3941, 0.0283, 0.7983], ["H", "2i", 0.4204, 0.4459, 0.1166], ["P", "2i", 0.4519, 0.7737, -0.0026], ["P", "2i", 0.4654, 0.6511, 0.2185], ["O", "2i", 0.239, 0.8568, 0.0192], ["O", "2i", 0.2763, 0.7402, 0.2595], ["O", "2i", 0.3049, 0.509, 0.1499], ["O", "2i", 0.3471, 0.1369, 0.0631], ["O", "2i", 0.3287, 0.3861, 0.7023], ["O", "2i", 0.3758, 0.6225, 0.9367], ["N", "2i", 0.145, 0.3215, 0.8987], ["N", "2i", 0.1664, 0.696, 0.4485], ["N", "2i", 0.2512, 0.5941, 0.5868], ["N", "2i", 0.2999, 0.6014, 0.4894]], "relaxed_in": "r²SCAN+rVV10", "before_relaxation": {"source": "a measured one from the Crystallography Open Database", "space_group": "P-1", "cell": {"a": 5.448, "b": 9.366, "c": 12.918, "alpha": 94.06, "beta": 95.71, "gamma": 99.28}, "sites": [["C", "2i", 0.0177, 0.2851, 0.2961], ["C", "2i", 0.0296, 0.747, 0.5203], ["C", "2i", 0.0891, 0.6842, 0.6124], ["C", "2i", 0.1479, 0.1598, 0.4867], ["C", "2i", 0.1866, 0.1906, 0.3034], ["C", "2i", 0.2463, 0.0973, 0.8164], ["C", "2i", 0.2493, 0.1304, 0.3961], ["C", "2i", 0.3619, 0.2465, 0.8738], ["H", "2i", 0.0227, 0.674, 0.7656], ["H", "2i", 0.0465, 0.3257, 0.841], ["H", "2i", 0.0636, 0.2771, 0.9455], ["H", "2i", 0.1418, 0.0427, 0.8604], ["H", "2i", 0.1477, 0.1109, 0.7532], ["H", "2i", 0.17, 0.703, 0.3849], ["H", "2i", 0.1936, 0.1207, 0.5485], ["H", "2i", 0.2095, 0.4145, 0.9255], ["H", "2i", 0.2614, 0.166, 0.2445], ["H", "2i", 0.298, 0.0517, 0.037], ["H", "2i", 0.311, 0.537, 0.629], ["H", "2i", 0.365, 0.0675, 0.3965], ["H", "2i", 0.3776, 0.0454, 0.7998], ["H", "2i", 0.382, 0.447, 0.124], ["P", "2i", 0.4589, 0.7743, 0.0003], ["P", "2i", 0.4611, 0.6433, 0.2169], ["O", "2i", 0.2524, 0.855, 0.0244], ["O", "2i", 0.2722, 0.7266, 0.2583], ["O", "2i", 0.309, 0.5061, 0.1495], ["O", "2i", 0.3403, 0.1348, 0.059], ["O", "2i", 0.3403, 0.3938, 0.7057], ["O", "2i", 0.3846, 0.6287, 0.9406], ["N", "2i", 0.1483, 0.324, 0.8991], ["N", "2i", 0.169, 0.6919, 0.4499], ["N", "2i", 0.254, 0.5946, 0.5879], ["N", "2i", 0.3008, 0.5989, 0.4909]]}}, "values": {"formation_energy_eV_per_atom": -0.607, "energy_above_hull_meV_per_atom": 205, "cohesive_energy_eV_per_atom": 4.66, "band_gap_eV": 3.26, "gap_is_direct": false, "least_direct_gap_eV": 3.27, "density_g_per_cm3": 1.75, "volume_Å3_per_atom": 9.03, "magnetic_order": "none", "covalent_groups_of_non_metals_per_formula_unit": {"C6H6N3": 1, "C2H8NO6P2": 1}, "dimensions_of_bonding": 0, "is_polar": false, "nearest_neighbours_Å": {"H–O": 1.02, "H–N": 1.04, "C–H": 1.08, "N–N": 1.31, "C–N": 1.37, "P–O": 1.5}, "neighbours": {"C1, C4, C5 and C7": "1 H at 1.08 to 1.09 Å and 2 C at 1.38 to 1.41 Å (C–C–C 116 to 122°)", "C2 and C3": "1 N at 1.37 Å and 2 C at 1.40 Å", "C6": "3 H at 1.09 Å and 1 C at 1.53 Å", "C8": "1 N at 1.50 Å, 1 C at 1.53 Å (N–C–C 108°) and 2 P at 1.85 Å", "H1, H4, H5, H7, H9, H12 and H13": "1 C at 1.08 to 1.09 Å", "H2, H3 and H8": "1 N at 1.04 Å, facing 1 O at 1.81 to 1.84 Å (N–H···O 154 to 158°)", "H6 and H11": "1 N at 1.07 to 1.08 Å, facing 1 O at 1.52 to 1.55 Å (N–H···O 163 to 170°)", "H10 and H14": "1 O at 1.02 Å, facing 1 O at 1.53 to 1.54 Å (O–H···O 170 to 177°)", "P1 and P2": "3 O at 1.50 to 1.58 Å and 1 C at 1.85 Å", "O1, O2, O5 and O6": "1 P at 1.50 to 1.51 Å", "O3 and O4": "1 H at 1.02 Å and 1 P at 1.57 to 1.58 Å", "N1": "3 H at 1.04 Å and 1 C at 1.50 Å", "N2 and N3": "1 H at 1.07 to 1.08 Å, 1 N at 1.31 Å and 1 C at 1.37 Å (N–N–C 112°)", "N4": "2 N at 1.31 Å (107° apart)"}, "lowest_mixture_of_other_formulas": [{"formula": "(NH4)4P2O7", "space_group": "C2/c", "share_of_atoms": 0.731, "formation_energy_eV_per_atom": -1.087, "structure_is_from": "the Materials Project"}, {"formula": "C", "share_of_atoms": 0.235}, {"formula": "PN2H", "space_group": "P2_12_12_1", "share_of_atoms": 0.034, "formation_energy_eV_per_atom": -0.521, "structure_is_from": "the Materials Project"}], "energy_above_that_mixture_meV_per_atom": 205}, "measured": ["Measured at an unlisted temperature: a = 5.448 Å, b = 9.366 Å, c = 12.918 Å, α = 94.06°, β = 95.71° and γ = 99.28° (Chen et al., Chemical communications (Cambridge, England), 2012; COD 7112529). The relaxed volume is 4.7% smaller. In the measured cell, the relaxed fractional coordinates put every atom but H within 0.13 Å of its measured place, and every H within 0.28 Å. A measured place of H is often rough, above all where it was found with X-rays, which hardly see H and put it too near the atom that it is bonded to."], "notes_on_the_results": {"notes": ["DFT reaches this structure both by itself and after a learned potential has taken the relaxation's first steps. No distortion of lower symmetry was looked for, except any that an order of spins or orbitals brings, so the crystal may be unstable against one.", "The strongest bonds, judged by their lengths, form separate C₂H₈P₂O₆N and C₆H₆N₃ groups, and the shortest contact between those is H–O at 1.52 Å. Between atoms other than H it is O–O at 2.54 Å.", "No moments survive from a start with parallel spins.", "The band gap is indirect, from the zone-boundary point k = (0.5, −0.5, 0) to the zone-boundary point k = (0.5, 0, −0.5). The least direct gap lies at the zone-boundary point k = (0.5, 0, −0.5). Here k is in the reciprocal axes of the conventional cell."]}, "run_times": {"relaxation_and_ground_state": ["The learned potential PET-MAD, first guess at the structure, which DFT may not use (68 atoms): 55 s on 4 vCPUs (AMD EPYC).", "r²SCAN+rVV10 single point, 2 runs (68 atoms, 16 k-points, spin-polarised): 12 s each on 16 vCPUs (AMD EPYC).", "r²SCAN+rVV10 relaxation, 4 runs (68 atoms): from 15 s (12 k-points, 7 steps) to 56 s (80 k-points, 2 steps) on 16 vCPUs, summing to 2.2 min.", "r²SCAN+rVV10 single point with band energies, 3 runs (68 atoms, 20 k-points): from 14 s (bands at 30 k-points) to 38 s (bands at 74 k-points) on 16 vCPUs, summing to 78 s.", "Together these used 67 vCPU-minutes."]}}